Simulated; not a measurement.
{"formula": "Ge2AsS2", "space_group": "C2/m", "property": "Bader charges", "method": {"name": "r²SCAN+rVV10, with Bader's analysis of the density", "program": "our DFT code", "known_error": "In our tests on over 100 crystals, our DFT code's and VASP's mean charges of an element differed by 0.01 e in the median, and by about 0.3 e at most, in perchlorates, where our DFT code's match a calculation with all the electrons."}, "notes": ["Sites are numbered by element in the order of the structure's list, and are given only where an element's atoms differ by 0.05 e or more.", "A Bader charge is not an oxidation state: in a salt it's usually smaller, and in an alloy it also counts how the atoms share the space.", "Our own script averages the atoms' charges, and gives any maximum of the density on a bond between two like atoms of a non-metal or metalloid to those atoms.", "Electrons between the atoms, as in an electride, count as an atom's unless the density has a maximum there."], "caution": "The crystal's structure or ground state is in some doubt; see the notes after the results.", "structure": {"cell": {"a": 19.172, "b": 3.482, "c": 7.141, "beta": 97.17}, "sites": [["Ge", "4i", 0.1053, 0, 0.3783], ["Ge", "4i", 0.3371, 0, 0.0869], ["As", "4i", 0.2378, 0, 0.3831], ["S", "4i", 0.0969, 0, 0.759], ["S", "4i", 0.4273, 0, 0.8272]], "relaxed_in": "r²SCAN+rVV10", "starting_structure": "a calculated one from the Alexandria database"}, "values": {"mean_charges_e": {"Ge": 0.81, "As": -0.13, "S": -0.75}, "charges_of_unlike_sites_e": {"Ge1": 0.85, "Ge2": 0.77}, "mean_basin_volumes_Å3": {"Ge": 20.0, "As": 24.0, "S": 27.1}}, "ground_state": {"method": "r²SCAN+rVV10", "program": "our DFT code", "energy_above_hull_meV_per_atom": 197, "magnetic_order": "none"}, "notes_on_the_results": {"notes": ["The remaining notes are on the crystal's structure and ground state.", "Started from a learned potential's guess instead, DFT relaxes the crystal into another form, with space group C2/m and 22.35 Å³ per atom, which is 44 meV per atom lower, and which the energy above the hull doesn't count."]}, "run_times": {"this_property": ["Our DFT code, r²SCAN+rVV10 single point with Bader charges (10 atoms, 400 k-points): 16 s on 16 vCPUs (AMD EPYC)."]}}